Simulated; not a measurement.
{"material": "amorphous Al₀.₅Hf₀.₅O₁.₂₇N₀.₃₂ on GaN", "family": "amorphous insulators on GaN and silicon carbide", "design": {"channel": "GaN", "host": "Al", "guest": "Hf", "share": 0.5, "nitrogen": 0.2}, "what": "one cell of amorphous Al₀.₅Hf₀.₅O₁.₂₇N₀.₃₂", "formula": "Al22Hf22N14O56", "method": "Quenched from the melt with the learned potential PET-MAD, which also gave the vibrations, and relaxed with its cell in r²SCAN (our DFT code). The gap with vibrations is from one snapshot, so its difference from the gap at rest is noisy. A gap is at Γ. It passes over one filled level for every 20 anions, and up to as many empty ones that are spread over fewer than ten atoms. The optical permittivity is from r²SCAN in VASP.", "check_against_measurements": {"summary": "Barriers for holes were compared with 18 photoemission values from three groups, mostly of simple oxides on GaN. A change of insulator within one group's values was 0.63 eV off, against 1.03 eV for predicting no change, but among the metal oxides alone it was hardly better than predicting no change. Barriers for electrons failed the same check (1.6 eV off, no better than no change), and oxynitrides, the interface's own dipole and the other properties are unchecked.", "properties": {"barrier for holes": {"bar": "missed, with an error in a change of 0.63 eV, where 0.5 was allowed and predicting no change gives 1.03", "least_change_taken_as_resolved": "0.65 eV"}}, "failed": {"barrier for electrons": "an error in a change of 1.63 eV, against a bar of 0.50 and 1.60 for predicting no change"}}, "known_limit": "Against 12 measured cases on GaN and SiC, ten of this method's conduction edges were within about 0.8 eV, as often high as low. MgO's was about 3 eV too low, and that of an oxide of Al and Ti 1.5 eV too high. So a change in the barrier for electrons between insulators was no better than predicting none.", "caveats": ["By our own rule, a cell is partly crystallised if its cations' strongest Bragg peak is over half a perfect crystal's. Glassy ones have 0.15 to 0.4 of it, and some lie between.", "The hybrid's gaps of these glasses can miss those of real films by about 2 eV either way. Silica's is 9.9 eV against a measured 8.9 (Afanas'ev and Stesmans, 2000), and MgO's barriers on GaN are 2.3 eV for holes and 0.1 for electrons, against a measured 1.2 and 2.8 (Supardan and colleagues, 2019)."], "quench_ps": 14.1, "partly_crystallised": false, "density_g_cm3": 6.405, "optical_permittivity_zz": 3.834, "gap_ev": {"r2scan": 4.128, "hse06": 5.019, "dielectric_dependent_pbe0": 5.853, "dielectric_dependent_pbe0_with_vibrations": 5.443}, "cations": {"Al": {"anions_around": 4.182, "median_bond_angstrom": 1.807}, "Hf": {"anions_around": 5.864, "median_bond_angstrom": 2.123}}, "largest_force_left_ev_angstrom": 0.024, "structure_from_learned_potential": {"lattice_angstrom": [[11.332, 0.0, 0.0], [0.0, 11.332, 0.0], [0.0, 0.0, 11.332]], "sites_fractional": [["O", 0.4488, 0.0048, 0.1511], ["O", 0.0665, 0.3784, 0.7015], ["O", 0.0451, 0.9608, 0.8495], ["Al", 0.0742, 0.4689, 0.566], ["O", 0.8104, 0.4339, 0.8493], ["Hf", 0.2892, 0.0995, 0.7955], ["Al", 0.7442, 0.5047, 0.9776], ["O", 0.9965, 0.0611, 0.0615], ["Hf", 0.2498, 0.0956, 0.5046], ["Hf", 0.5503, 0.8906, 0.236], ["O", 0.4198, 0.2194, 0.7738], ["O", 0.4972, 0.4974, 0.7626], ["N", 0.1327, 0.1842, 0.8281], ["N", 0.723, 0.5979, 0.6967], ["O", 0.4787, 0.8729, 0.3948], ["Hf", 0.7381, 0.9976, 0.7393], ["Al", 0.7997, 0.2802, 0.8075], ["Hf", 0.305, 0.8224, 0.6683], ["O", 0.062, 0.6344, 0.1474], ["Hf", 0.7717, 0.7883, 0.0781], ["O", 0.4713, 0.362, 0.016], ["Al", 0.7882, 0.0902, 0.3179], ["Al", 0.151, 0.835, 0.8857], ["Al", 0.9877, 0.4767, 0.3434], ["O", 0.1848, 0.9855, 0.3798], ["N", 0.0441, 0.1795, 0.2585], ["O", 0.3691, 0.4065, 0.3524], ["O", 0.4214, 0.1551, 0.4268], ["Al", 0.996, 0.6296, 0.0084], ["O", 0.6826, 0.9421, 0.1207], ["N", 0.8415, 0.1335, 0.8622], ["O", 0.1179, 0.5315, 0.411], ["Al", 0.3441, 0.2556, 0.3365], ["O", 0.8528, 0.983, 0.6154], ["N", 0.0602, 0.1301, 0.5449], ["O", 0.8022, 0.3176, 0.654], ["Hf", 0.3593, 0.3756, 0.6767], ["O", 0.8025, 0.1495, 0.1721], ["Al", 0.0959, 0.2276, 0.6736], ["N", 0.2742, 0.746, 0.5051], ["O", 0.2537, 0.2334, 0.6359], ["Al", 0.4376, 0.1499, 0.0868], ["N", 0.9737, 0.5975, 0.6125], ["O", 0.0264, 0.7761, 0.9646], ["O", 0.8948, 0.8156, 0.1919], ["Hf", 0.3592, 0.9081, 0.0173], ["Al", 0.5621, 0.1661, 0.7772], ["Al", 0.4421, 0.4744, 0.9118], ["Al", 0.9321, 0.8598, 0.8758], ["N", 0.6138, 0.0863, 0.646], ["O", 0.3969, 0.5691, 0.0354], ["O", 0.6016, 0.5767, 0.9522], ["Hf", 0.224, 0.7313, 0.1573], ["O", 0.0411, 0.8555, 0.5312], ["Al", 0.5048, 0.6818, 0.057], ["Hf", 0.9401, 0.2634, 0.1408], ["O", 0.9183, 0.0052, 0.3598], ["O", 0.4978, 0.7864, 0.9375], ["O", 0.9958, 0.2846, 0.9768], ["Hf", 0.5527, 0.4427, 0.4015], ["O", 0.4672, 0.7459, 0.6749], ["O", 0.2108, 0.2473, 0.4047], ["O", 0.2087, 0.9211, 0.1296], ["O", 0.0395, 0.5329, 0.8942], ["Hf", 0.8908, 0.581, 0.7795], ["Al", 0.9797, 0.7094, 0.2603], ["O", 0.1525, 0.7626, 0.7415], ["O", 0.6224, 0.7275, 0.1574], ["O", 0.61, 0.0611, 0.8829], ["O", 0.9151, 0.7653, 0.7557], ["O", 0.1094, 0.7856, 0.2997], ["Hf", 0.6512, 0.43, 0.6735], ["O", 0.6408, 0.297, 0.8044], ["Al", 0.056, 0.2333, 0.4104], ["O", 0.2494, 0.4794, 0.5823], ["Hf", 0.5273, 0.7489, 0.5009], ["N", 0.9722, 0.3651, 0.4623], ["O", 0.9046, 0.6148, 0.3562], ["Hf", 0.5932, 0.1102, 0.473], ["O", 0.6988, 0.7462, 0.4776], ["O", 0.3018, 0.4242, 0.8393], ["O", 0.6747, 0.8365, 0.7564], ["Hf", 0.3525, 0.4359, 0.1527], ["N", 0.4804, 0.5961, 0.4356], ["Hf", 0.7281, 0.0771, 0.0145], ["O", 0.2472, 0.7535, 0.9849], ["N", 0.734, 0.2077, 0.4208], ["Al", 0.602, 0.3361, 0.1038], ["O", 0.7415, 0.3799, 0.0649], ["Hf", 0.132, 0.3759, 0.903], ["O", 0.9525, 0.4196, 0.2087], ["O", 0.8043, 0.9087, 0.9423], ["O", 0.2115, 0.4007, 0.0594], ["O", 0.5905, 0.1823, 0.0854], ["O", 0.2838, 0.9179, 0.8498], ["Al", 0.8167, 0.3235, 0.4975], ["Al", 0.0053, 0.1124, 0.9096], ["Hf", 0.2919, 0.5744, 0.4288], ["Al", 0.9641, 0.9995, 0.5145], ["O", 0.5103, 0.3651, 0.5692], ["Al", 0.1659, 0.8399, 0.4331], ["O", 0.5544, 0.4183, 0.2259], ["N", 0.8352, 0.6387, 0.9808], ["Hf", 0.0586, 0.0092, 0.2174], ["O", 0.408, 0.7818, 0.1517], ["O", 0.358, 0.0892, 0.9678], ["O", 0.6576, 0.0014, 0.3434], ["Hf", 0.5904, 0.699, 0.7971], ["Al", 0.0275, 0.7496, 0.6466], ["O", 0.3643, 0.2448, 0.1859], ["N", 0.3073, 0.9936, 0.6369], ["Hf", 0.804, 0.6157, 0.5143], ["N", 0.7175, 0.4615, 0.4872], ["O", 0.2901, 0.5896, 0.245]]}, "structure_after_r2scan": {"lattice_angstrom": [[11.429, 0.25, -0.008], [0.25, 11.264, -0.161], [-0.008, -0.161, 11.31]], "sites_fractional": [["O", 0.4439, 0.0066, 0.1521], ["O", 0.0659, 0.3805, 0.6999], ["O", 0.044, 0.9587, 0.852], ["Al", 0.0737, 0.4694, 0.5646], ["O", 0.8194, 0.431, 0.8517], ["Hf", 0.2952, 0.0995, 0.793], ["Al", 0.7499, 0.5053, 0.9785], ["O", 0.9973, 0.0623, 0.0621], ["Hf", 0.2569, 0.0923, 0.5007], ["Hf", 0.5484, 0.8928, 0.2366], ["O", 0.4222, 0.2203, 0.7714], ["O", 0.4932, 0.4959, 0.7653], ["N", 0.1347, 0.1801, 0.825], ["N", 0.7233, 0.5947, 0.6997], ["O", 0.477, 0.8818, 0.3953], ["Hf", 0.741, 0.9933, 0.7401], ["Al", 0.8009, 0.2788, 0.8061], ["Hf", 0.3005, 0.821, 0.6712], ["O", 0.065, 0.6337, 0.1474], ["Hf", 0.7667, 0.7868, 0.0782], ["O", 0.4715, 0.3589, 0.0094], ["Al", 0.7875, 0.088, 0.3182], ["Al", 0.1514, 0.8333, 0.8855], ["Al", 0.9855, 0.4772, 0.3428], ["O", 0.1876, 0.9823, 0.38], ["N", 0.0437, 0.1794, 0.2595], ["O", 0.3694, 0.4047, 0.3543], ["O", 0.4216, 0.1531, 0.4253], ["Al", 0.9984, 0.6314, 0.0094], ["O", 0.6743, 0.9443, 0.118], ["N", 0.8446, 0.1335, 0.865], ["O", 0.1162, 0.5289, 0.4083], ["Al", 0.3421, 0.2548, 0.3361], ["O", 0.8564, 0.9834, 0.6159], ["N", 0.0632, 0.1309, 0.5433], ["O", 0.8025, 0.3165, 0.6523], ["Hf", 0.3591, 0.3724, 0.672], ["O", 0.8038, 0.1471, 0.1747], ["Al", 0.0988, 0.2276, 0.6728], ["N", 0.2796, 0.7468, 0.5027], ["O", 0.2553, 0.2312, 0.6359], ["Al", 0.4411, 0.1488, 0.0856], ["N", 0.9702, 0.6001, 0.6116], ["O", 0.031, 0.7754, 0.9668], ["O", 0.8872, 0.8111, 0.1926], ["Hf", 0.3577, 0.9079, 0.0175], ["Al", 0.566, 0.1707, 0.7773], ["Al", 0.4298, 0.4693, 0.9079], ["Al", 0.9347, 0.8616, 0.8823], ["N", 0.6178, 0.0849, 0.6454], ["O", 0.4011, 0.5692, 0.0344], ["O", 0.6116, 0.5879, 0.9548], ["Hf", 0.2243, 0.7331, 0.1543], ["O", 0.0448, 0.8559, 0.5342], ["Al", 0.507, 0.6805, 0.0575], ["Hf", 0.9381, 0.26, 0.1403], ["O", 0.9208, 0.0062, 0.3613], ["O", 0.4947, 0.7905, 0.9426], ["O", 0.0056, 0.2822, 0.9811], ["Hf", 0.5527, 0.4393, 0.3998], ["O", 0.4642, 0.7458, 0.6774], ["O", 0.2106, 0.2468, 0.4049], ["O", 0.2066, 0.922, 0.1309], ["O", 0.0426, 0.5328, 0.8933], ["Hf", 0.8924, 0.5785, 0.7791], ["Al", 0.9796, 0.7095, 0.2624], ["O", 0.1504, 0.7599, 0.7395], ["O", 0.6219, 0.7287, 0.1605], ["O", 0.6168, 0.0677, 0.8812], ["O", 0.9125, 0.7675, 0.7602], ["O", 0.1052, 0.7901, 0.2983], ["Hf", 0.6489, 0.4297, 0.6722], ["O", 0.6433, 0.3004, 0.8025], ["Al", 0.0576, 0.233, 0.4115], ["O", 0.2464, 0.478, 0.5807], ["Hf", 0.5124, 0.7513, 0.4995], ["N", 0.9697, 0.3682, 0.4613], ["O", 0.9032, 0.6195, 0.3586], ["Hf", 0.5948, 0.1122, 0.4739], ["O", 0.6838, 0.7453, 0.4855], ["O", 0.297, 0.4233, 0.8339], ["O", 0.6712, 0.8369, 0.7617], ["Hf", 0.3556, 0.437, 0.153], ["N", 0.4759, 0.5941, 0.4336], ["Hf", 0.7306, 0.0758, 0.0165], ["O", 0.2503, 0.7529, 0.9823], ["N", 0.731, 0.2087, 0.4225], ["Al", 0.6016, 0.3373, 0.0973], ["O", 0.7398, 0.3787, 0.062], ["Hf", 0.1327, 0.3745, 0.9041], ["O", 0.9484, 0.4191, 0.2076], ["O", 0.8049, 0.9087, 0.947], ["O", 0.218, 0.4043, 0.0551], ["O", 0.5908, 0.182, 0.0905], ["O", 0.2791, 0.9185, 0.8494], ["Al", 0.817, 0.3243, 0.4962], ["Al", 0.0084, 0.1138, 0.9101], ["Hf", 0.2887, 0.5709, 0.4276], ["Al", 0.9668, 0.0026, 0.5163], ["O", 0.5115, 0.361, 0.5656], ["Al", 0.1657, 0.8395, 0.4331], ["O", 0.5492, 0.4203, 0.2212], ["N", 0.8398, 0.6382, 0.9803], ["Hf", 0.0583, 0.0077, 0.2184], ["O", 0.4056, 0.7817, 0.1536], ["O", 0.365, 0.0878, 0.9641], ["O", 0.6607, 0.0, 0.3427], ["Hf", 0.5896, 0.7016, 0.7992], ["Al", 0.0226, 0.7514, 0.6484], ["O", 0.3649, 0.247, 0.1846], ["N", 0.3102, 0.9914, 0.6359], ["Hf", 0.7968, 0.6165, 0.5162], ["N", 0.7141, 0.4629, 0.4868], ["O", 0.2892, 0.5908, 0.2451]]}, "run_times": ["r²SCAN and HSE06 on the channel's crystal in our DFT code (4 atoms): 11 s on 16 vCPUs (Intel Xeon).", "melt, quench and vibrations of the glass with PET-MAD, 6 runs (114 atoms): 3,104 to 4,281 s each on 4 vCPUs (AMD EPYC).", "r²SCAN relaxation of the glass in our DFT code, 6 runs (114 atoms): 205 to 747 s each on 16 vCPUs (Intel Xeon).", "levels of the glass in our DFT code, once with HSE06 and twice with dielectric-dependent PBE0, 6 runs (114 atoms): 409 to 640 s each on 16 vCPUs (AMD EPYC).", "melt and quench of the insulator on the channel with PET-MAD, 10 runs (295 atoms): 1,463 to 2,541 s each on 16 vCPUs (AMD EPYC).", "r²SCAN relaxation of the stack in our DFT code, 10 runs (385 atoms): 346 to 1,913 s each on 16 vCPUs (AMD EPYC, Intel Xeon)."]}